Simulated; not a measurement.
{"formula": "NaLiThBr6", "space_group": "P-31c", "property": "effective masses", "method": {"name": "r²SCAN+rVV10 without spin–orbit coupling or phonons, as the bare bands' conductivity masses, averaged over each edge's carriers at 300 K", "program": "The DFT code and BoltzTraP2 26.3.1"}, "notes": ["A carrier's mass is the harmonic mean over directions.", "The distance to the next band is the least at one k-point, among the states within 0.1 eV of the edge.", "A density-of-states mass gives the effective density of states at 300 K, and can lie under the conductivity mass where a band isn't parabolic.", "Values are capped at 50 mₑ. A heavier mass is only rough, and the interpolation's noise can make it far too light.", "In reality an actinide's 5f bands are much changed by spin–orbit coupling and by correlation, which are left out, so the figures for any edge that is made of them are only a rough guide.", "The remaining notes are on the crystal's structure and ground state.", "The gap of a halide in r²SCAN+rVV10 is typically 25 to 35% too narrow, by our tests.", "With spin–orbit coupling a gap in r²SCAN+rVV10 is usually too narrow, so it needn't be nearer the real one than the gap without."], "caution": "Some of these results are doubtful; see the notes after them.", "values": {"electron_mass_mₑ": "over 50", "electron_masses_by_direction_mₑ": {"in the ab plane": "over 50", "along c": "over 50"}, "electron_density_of_states_mass_mₑ": 37, "effective_density_of_conduction_states_at_300_K_per_cm3": 5.6e+21, "conduction_bottom_at": "M", "distance_to_the_next_conduction_band_eV": 0.0, "hole_mass_mₑ": 5.1, "hole_masses_by_direction_mₑ": {"in the ab plane": 11, "along c": 2.4}, "hole_density_of_states_mass_mₑ": 14, "effective_density_of_valence_states_at_300_K_per_cm3": 1.4e+21, "valence_top_at": "M", "distance_to_the_next_valence_band_eV": 0.0}, "structure": {"cell": {"a": 7.026, "c": 12.985}, "sites": [["Na", "2b", 0, 0, 0], ["Li", "2c", "1/3", "2/3", 0.25], ["Th", "2d", "2/3", "1/3", 0.25], ["Br", "12i", 0.0111, 0.3537, 0.1271]], "relaxed_in": "r²SCAN+rVV10", "starting_structure": "a calculated one from the Alexandria database"}, "ground_state": {"method": "r²SCAN+rVV10", "program": "dft", "energy_above_hull_meV_per_atom": 21, "magnetic_order": "none"}, "notes_on_the_results": {"notes": ["Electrons, whose edge lies at M: 260 mₑ in the ab plane and 900 along c, with a harmonic mean of 340. Their density-of-states mass, with all bands and valleys, is 36.6 mₑ. Two bands meet at the edge, to within 5 meV.", "With spin–orbit coupling the conduction bottom is at Γ, so the electrons' masses may differ from these."], "on_the_method": {"known_error": "We have no test on bands as narrow as its electrons' and holes', whose masses depend strongly on the functional, and whose real carriers often hop as small polarons."}}, "run_times": {"this_property": ["r²SCAN+rVV10 single point with band energies, 5 runs (18 atoms, 32 k-points): from 10 s (bands at 24 k-points) to 43 s (bands at 320 k-points) on 16 vCPUs, summing to 2.1 min.", "r²SCAN+rVV10 single point with band energies (18 atoms, 32 k-points, bands at 1 k-point): 9 s on 4 vCPUs (Intel Xeon).", "BoltzTraP2, band interpolation and Boltzmann transport (18 atoms, 29 bands, 387 irreducible k-points): 8 s on 4 vCPUs (AMD EPYC).", "Together these used 34 vCPU-minutes."]}}